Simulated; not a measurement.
{"material": "Sr₀.₅Pb₀.₅Zr₀.₇₅Ti₀.₂₅O₃/AgTaO₃ on NdScO₃(001)", "family": "junctions of perovskite oxides", "design": {"substrate": "NdScO3", "face": "001", "first": "Sr0.5Pb0.5Zr0.75Ti0.25O3", "second": "AgTaO3"}, "junction": "Sr₀.₅Pb₀.₅Zr₀.₇₅Ti₀.₂₅O₃/AgTaO₃ on NdScO₃(001)", "structure": "perovskite", "substrate": "NdScO₃", "face": "(001)", "method": {"program": "dft", "version": "0.2.0 for most permittivities and relaxations of superlattices", "settings": "PAW at 520 eV. Each layer is relaxed in r²SCAN as a strained bulk crystal. Its band edges are those of a dielectric-dependent hybrid, which is PBE0 with its share of exact exchange set once to the inverse of the layer's electronic permittivity in r²SCAN. r²SCAN adds the shifts from a finer k-mesh and from spin–orbit coupling. The potentials at the atoms of an r²SCAN superlattice line up the two layers, whose middles are held while the interfaces relax, and the barriers are the mean of its two interfaces'."}, "check_against_measurements": {"summary": "The barrier for holes was compared with five measured junctions (Schafranek et al., 2011; Treske et al., 2015; Baniecki et al., 2017; Kim et al., 2019; Hoffmann et al., 2026), which are too few for a verdict. Two of the five are photoemission values that their authors think 0.3 and 0.4 eV too small, and two more junctions were left out since laboratories disagree. Its mean error was 0.58 eV in a value, more than the measured values' mean size of 0.34 eV, and 0.43 eV in a change between two junctions, which beats predicting no change (0.73 eV) only through one of the five. Two barriers calculated as 1.1 eV were measured as 0.16 and 0.30 eV, and one calculated as −0.54 eV as 0.15 eV. HSE06, which hadn't been chosen beforehand, did better on the same five, with 0.37 eV in a value and 0.16 eV in a change. The barrier for electrons did worse than predicting no change, with a mean error of 1.2 eV on six junctions, whose values were derived from valence offsets and gaps, or from tunnelling fits that their authors call underestimates (Kim et al., 2017 and 2019; Cho et al., 2021). Alloys and the gaps are unchecked.", "properties": {"barrier for holes": {"bar": "missed, with too few cases, an error in a change of 0.43 eV, against a bar of 0.35 and 0.73 for predicting no change, and an error in a value of 0.58 eV, against a bar of 0.17", "least_change_taken_as_resolved": "0.75 eV"}}, "failed": {"barrier for electrons": "an error in a change of 0.83 eV, against a bar of 0.13 and 0.27 for predicting no change"}}, "warnings": "An alloy is one small ordered cell, the interfaces are undoped, and the atoms don't vibrate. Whether a layer could be grown, or would relax its strain, separate or take another structure, is untested. Each bulk layer keeps a centre of inversion, so a ferroelectric is calculated unpolarised. The superlattice's free planes can polarise. In five junctions with a titanate, barring their moves in the plane changed the r²SCAN line-up by up to 0.05 eV. Relaxed in the DFT code's r²SCAN, eleven alloys' lattice constants lay from 0.1% below to 0.8% above the interpolated ones, so an alloy's strains can be out by that much. Two B cations in equal amounts are in rock-salt order, whose gap may be far from a random alloy's. The layers share an AO plane at one interface and a BO₂ plane at the other, and the barriers are the mean of the two. Those planes leave no charge even where the cations' valences differ, so any electron gas is left out.", "definitions": "The barrier for electrons is the second layer's conduction edge less the first's, and that for holes is the first's valence edge less the second's. Of the four methods, the last is the result, and the only one that the check against measurements speaks of. The substrate only sets the lattice in the plane. Strain is positive under tension, against a lattice that in an alloy is interpolated linearly between calculated ones.", "barriers_from_the_first_layer_into_the_second_eV": {"r²SCAN": {"electrons": -0.477, "holes": 0.319}, "HSE06": {"electrons": -0.579, "holes": 0.628}, "dielectric-dependent hybrid": {"electrons": -0.586, "holes": 0.454}, "that hybrid with spin–orbit coupling": {"electrons": -0.586, "holes": 0.375}}, "calculated_alignment": "staggered (type II)", "layers": [{"material": "Sr₀.₅Pb₀.₅Zr₀.₇₅Ti₀.₂₅O₃", "is_an_ordered_model_of_an_alloy": true, "strains_along_the_cell_vectors_in_the_plane_percent": [-1.3, -1.3], "principal_strains_in_the_plane_percent": [-1.3, -1.3], "strain_along_the_growth_percent": 1.34, "mean_bonds_A": {"Zr–O": 2.088, "Ti–O": 1.98}, "mean_B_O_B_angles_degrees": {"in the plane": 158.6, "across the plane": 163.2}, "electronic_permittivity_r2scan": 5.38, "share_of_exact_exchange": 0.186, "orbitals_of_the_edges_r2scan": {"valence": {"O 2p": 0.76, "Pb 6s": 0.233}, "conduction": {"O 2p": 0.014, "Zr 4d": 0.265, "Ti 3d": 0.7, "Pb 6p": 0.015}}, "gap_eV": {"r²SCAN": 2.383, "HSE06": 3.216, "dielectric-dependent hybrid": 3.428, "that hybrid with spin–orbit coupling": 3.403}, "structure_before_relaxing_A": {"symbols": ["O", "O", "O", "O", "O", "O", "O", "O", "O", "O", "O", "O", "Zr", "Zr", "Zr", "Ti", "Sr", "Pb", "Sr", "Pb"], "cell": [[5.683, 0.0, 0.0], [0.0, 5.683, 0.0], [0.0, 0.0, 8.20731]], "positions": [[1.278675, 1.562825, -0.205184], [4.120175, 1.278675, 0.205184], [1.562825, 4.404325, -0.205184], [4.404325, 4.120175, 0.205184], [0.284149, 0.0, 2.051827], [2.557351, 2.8415, 2.051827], [1.278675, 1.562825, 4.308839], [4.120175, 1.278675, 3.898471], [1.562825, 4.404325, 4.308839], [4.404325, 4.120175, 3.898471], [-0.284149, 0.0, 6.155482], [3.125649, 2.8415, 6.155482], [0.0, 0.0, 0.0], [2.8415, 2.8415, 0.0], [0.0, 0.0, 4.103655], [2.8415, 2.8415, 4.103655], [2.8415, 0.0, 2.051827], [0.0, 2.8415, 2.051827], [2.8415, 0.0, 6.155482], [0.0, 2.8415, 6.155482]]}, "structure_after_relaxing_A": {"symbols": ["O", "O", "O", "O", "O", "O", "O", "O", "O", "O", "O", "O", "Zr", "Zr", "Zr", "Ti", "Sr", "Pb", "Sr", "Pb"], "cell": [[5.683, 0.0, 0.0], [0.0, 5.683, 0.0], [0.002814, -0.0043, 8.252073]], "positions": [[1.115705, 1.727099, 7.982629], [3.923895, 1.086832, 0.165858], [1.761919, 4.591868, 8.086215], [4.570109, 3.951601, 0.269444], [0.305009, 0.083582, 2.070278], [2.547723, 2.837367, 2.128186], [1.403658, 1.531165, 4.379733], [4.10222, 1.349868, 3.955121], [1.583594, 4.328832, 4.296952], [4.282156, 4.147535, 3.87234], [5.380805, -0.087882, 6.181795], [3.138091, 2.841333, 6.123887], [0.0, 0.0, 0.0], [2.8415, 2.8415, 0.0], [0.001407, -0.00215, 4.126037], [2.842907, 2.83935, 4.126037], [2.853217, -0.095317, 2.132624], [0.025139, 2.776507, 2.126956], [2.832598, 0.091017, 6.119449], [-0.022325, 2.902193, 6.125117]]}}, {"material": "AgTaO₃", "is_an_ordered_model_of_an_alloy": false, "strains_along_the_cell_vectors_in_the_plane_percent": [2.32, 2.32], "principal_strains_in_the_plane_percent": [2.32, 2.32], "strain_along_the_growth_percent": -1.11, "mean_bonds_A": {"Ta–O": 2.006}, "mean_B_O_B_angles_degrees": {"in the plane": 166.7, "across the plane": 159.6}, "electronic_permittivity_r2scan": 5.94, "share_of_exact_exchange": 0.168, "orbitals_of_the_edges_r2scan": {"valence": {"O 2p": 0.621, "Ag 4d": 0.378}, "conduction": {"Ta 5d": 0.999}}, "gap_eV": {"r²SCAN": 2.225, "HSE06": 3.265, "dielectric-dependent hybrid": 3.296, "that hybrid with spin–orbit coupling": 3.193}, "structure_before_relaxing_A": {"symbols": ["O", "O", "O", "O", "O", "O", "O", "O", "O", "O", "O", "O", "Ta", "Ta", "Ta", "Ta", "Ag", "Ag", "Ag", "Ag"], "cell": [[5.683, 0.0, 0.0], [0.0, 5.683, 0.0], [0.0, 0.0, 7.746541]], "positions": [[1.278675, 1.562825, -0.193677], [4.120175, 1.278675, 0.193677], [1.562825, 4.404325, -0.193677], [4.404325, 4.120175, 0.193677], [0.28413, 0.0, 1.936635], [2.55737, 2.8415, 1.936635], [1.278675, 1.562825, 4.066947], [4.120175, 1.278675, 3.679594], [1.562825, 4.404325, 4.066947], [4.404325, 4.120175, 3.679594], [-0.28413, 0.0, 5.809906], [3.12563, 2.8415, 5.809906], [0.0, 0.0, 0.0], [2.8415, 2.8415, 0.0], [0.0, 0.0, 3.873271], [2.8415, 2.8415, 3.873271], [2.8415, 0.0, 1.936635], [0.0, 2.8415, 1.936635], [2.8415, 0.0, 5.809906], [0.0, 2.8415, 5.809906]]}, "structure_after_relaxing_A": {"symbols": ["O", "O", "O", "O", "O", "O", "O", "O", "O", "O", "O", "O", "Ta", "Ta", "Ta", "Ta", "Ag", "Ag", "Ag", "Ag"], "cell": [[5.683, 0.0, 0.0], [0.0, 5.683, 0.0], [0.0, 0.0, 7.766854]], "positions": [[1.421562, 1.419955, 7.531754], [4.263062, 1.421545, 0.2351], [1.419938, 4.261455, 7.531754], [4.261438, 4.263045, 0.2351], [0.350243, -0.000229, 1.941713], [2.491257, 2.841271, 1.941713], [1.421562, 1.419955, 4.118526], [4.263062, 1.421545, 3.648327], [1.419938, 4.261455, 4.118526], [4.261438, 4.263045, 3.648327], [5.332757, 0.000229, 5.82514], [3.191743, 2.841729, 5.82514], [0.0, -0.0, 0.0], [2.8415, 2.8415, 0.0], [0.0, -0.0, 3.883427], [2.8415, 2.8415, 3.883427], [2.863523, 0.000282, 1.941713], [-0.022023, 2.841782, 1.941713], [2.819477, -0.000282, 5.82514], [0.022023, 2.841218, 5.82514]]}}], "superlattice": {"thicknesses_A": {"AgTaO₃": 21.4, "Sr₀.₅Pb₀.₅Zr₀.₇₅Ti₀.₂₅O₃": 26.8}, "atoms_held": [1, 3, 6, 8, 11, 14, 17, 20, 23, 26, 29, 31, 34, 36, 39, 42, 45, 48, 51, 53, 56, 59, 63, 66, 70, 73, 76, 79, 82, 85, 89, 92, 95, 98, 102, 105, 108, 111, 115, 118], "structure_before_relaxing_A": {"symbols": ["O", "O", "O", "O", "O", "O", "O", "O", "O", "O", "O", "O", "O", "O", "O", "O", "O", "O", "O", "O", "O", "O", "O", "O", "O", "O", "O", "O", "O", "O", "O", "O", "O", "Ta", "Ta", "Ta", "Ta", "Ta", "Ta", "Ta", "Ta", "Ta", "Ta", "Ta", "Ag", "Ag", "Ag", "Ag", "Ag", "Ag", "Ag", "Ag", "Ag", "Ag", "Ag", "O", "O", "O", "O", "O", "O", "O", "O", "O", "O", "O", "O", "O", "O", "O", "O", "O", "O", "O", "O", "O", "O", "O", "O", "O", "O", "O", "O", "O", "O", "O", "O", "O", "O", "O", "O", "O", "O", "O", "Zr", "Zr", "Zr", "Zr", "Zr", "Zr", "Zr", "Zr", "Zr", "Zr", "Ti", "Ti", "Ti", "Sr", "Sr", "Sr", "Pb", "Pb", "Pb", "Sr", "Sr", "Sr", "Sr", "Pb", "Pb", "Pb"], "cell": [[5.683, 0.0, 0.0], [0.0, 5.683, 0.0], [0.009146, -0.013975, 48.178086]], "positions": [[1.430707, 1.40598, 47.942986], [1.421562, 1.419955, 7.531754], [1.421562, 1.419955, 15.298608], [4.263062, 1.421545, 8.001954], [4.263062, 1.421545, 15.768808], [1.429084, 4.24748, 47.942986], [1.419938, 4.261455, 7.531754], [1.419938, 4.261455, 15.298608], [4.261438, 4.263045, 8.001954], [4.261438, 4.263045, 15.768808], [0.350243, -0.000229, 1.941713], [0.350243, -0.000229, 9.708567], [0.350243, -0.000229, 17.475421], [2.491257, 2.841271, 1.941713], [2.491257, 2.841271, 9.708567], [2.491257, 2.841271, 17.475421], [1.421562, 1.419955, 4.118526], [1.421562, 1.419955, 11.88538], [1.421562, 1.419955, 19.652234], [4.263062, 1.421545, 3.648327], [4.263062, 1.421545, 11.415181], [4.263062, 1.421545, 19.182035], [1.419938, 4.261455, 4.118526], [1.419938, 4.261455, 11.88538], [1.419938, 4.261455, 19.652234], [4.261438, 4.263045, 3.648327], [4.261438, 4.263045, 11.415181], [4.261438, 4.263045, 19.182035], [5.332757, 0.000229, 5.82514], [5.332757, 0.000229, 13.591994], [3.191743, 2.841729, 5.82514], [3.191743, 2.841729, 13.591994], [3.191743, 2.841729, 21.358848], [0.0, 0.0, 0.0], [5.683, 0.0, 7.766854], [5.683, 0.0, 15.533708], [2.8415, 2.8415, 7.766854], [2.8415, 2.8415, 15.533708], [5.683, 0.0, 3.883427], [5.683, 0.0, 11.650281], [5.683, 0.0, 19.417135], [2.8415, 2.8415, 3.883427], [2.8415, 2.8415, 11.650281], [2.8415, 2.8415, 19.417135], [2.863523, 0.000282, 1.941713], [2.863523, 0.000282, 9.708567], [2.863523, 0.000282, 17.475421], [5.660977, 2.841782, 1.941713], [5.660977, 2.841782, 9.708567], [5.660977, 2.841782, 17.475421], [2.819477, -0.000282, 5.82514], [2.819477, -0.000282, 13.591994], [0.022023, 2.841218, 5.82514], [0.022023, 2.841218, 13.591994], [0.022023, 2.841218, 21.358848], [1.113594, 1.730324, 23.152423], [1.116408, 1.726024, 31.404496], [1.119222, 1.721724, 39.656569], [3.924598, 1.085757, 23.587725], [3.927412, 1.081457, 31.839798], [3.930226, 1.077157, 40.091871], [3.923895, 1.086832, 0.165858], [1.759808, 4.595093, 23.256009], [1.762622, 4.590793, 31.508082], [1.765436, 4.586493, 39.760155], [4.570812, 3.950526, 23.691311], [4.573626, 3.946226, 31.943384], [4.57644, 3.941926, 40.195457], [4.570109, 3.951601, 0.269444], [0.305712, 0.082507, 25.492145], [0.308526, 0.078207, 33.744218], [0.31134, 0.073907, 41.996291], [2.548426, 2.836292, 25.550053], [2.55124, 2.831992, 33.802126], [2.554054, 2.827692, 42.054199], [1.404361, 1.53009, 27.8016], [1.407175, 1.52579, 36.053673], [1.409989, 1.52149, 44.305746], [4.102923, 1.348793, 27.376988], [4.105737, 1.344493, 35.629061], [4.108551, 1.340193, 43.881134], [1.584297, 4.327757, 27.718819], [1.587111, 4.323457, 35.970892], [1.589925, 4.319157, 44.222965], [4.282859, 4.14646, 27.294207], [4.285673, 4.14216, 35.54628], [4.288487, 4.13786, 43.798353], [5.378694, 5.598343, 21.351589], [5.381508, 5.594043, 29.603662], [5.384322, 5.589743, 37.855735], [5.387136, 5.585443, 46.107808], [3.138794, 2.840258, 29.545754], [3.141608, 2.835958, 37.797827], [3.144422, 2.831658, 46.0499], [5.683703, -0.001075, 23.421867], [5.686517, -0.005375, 31.67394], [5.689331, -0.009675, 39.926013], [2.842203, 2.840425, 23.421867], [2.845017, 2.836125, 31.67394], [2.847831, 2.831825, 39.926013], [2.8415, 2.8415, -0.0], [5.68511, -0.003225, 27.547904], [5.687924, -0.007525, 35.799977], [5.690738, -0.011825, 44.05205], [2.84361, 2.838275, 27.547904], [2.846424, 2.833975, 35.799977], [2.849238, 2.829675, 44.05205], [2.85392, 5.586608, 25.554491], [2.856734, 5.582308, 33.806564], [2.859548, 5.578008, 42.058637], [0.025842, 2.775432, 25.548823], [0.028656, 2.771132, 33.800896], [0.03147, 2.766832, 42.052969], [2.830487, 0.094242, 21.289243], [2.833301, 0.089942, 29.541316], [2.836115, 0.085642, 37.793389], [2.838929, 0.081342, 46.045462], [5.661378, 2.901118, 29.546984], [5.664192, 2.896818, 37.799057], [5.667006, 2.892518, 46.05113]]}, "structure_after_relaxing_A": {"symbols": ["O", "O", "O", "O", "O", "O", "O", "O", "O", "O", "O", "O", "O", "O", "O", "O", "O", "O", "O", "O", "O", "O", "O", "O", "O", "O", "O", "O", "O", "O", "O", "O", "O", "Ta", "Ta", "Ta", "Ta", "Ta", "Ta", "Ta", "Ta", "Ta", "Ta", "Ta", "Ag", "Ag", "Ag", "Ag", "Ag", "Ag", "Ag", "Ag", "Ag", "Ag", "Ag", "O", "O", "O", "O", "O", "O", "O", "O", "O", "O", "O", "O", "O", "O", "O", "O", "O", "O", "O", "O", "O", "O", "O", "O", "O", "O", "O", "O", "O", "O", "O", "O", "O", "O", "O", "O", "O", "O", "O", "Zr", "Zr", "Zr", "Zr", "Zr", "Zr", "Zr", "Zr", "Zr", "Zr", "Ti", "Ti", "Ti", "Sr", "Sr", "Sr", "Pb", "Pb", "Pb", "Sr", "Sr", "Sr", "Sr", "Pb", "Pb", "Pb"], "cell": [[5.683, 0.0, 0.0], [0.0, 5.683, 0.0], [0.009146, -0.013975, 48.178086]], "positions": [[1.272355, 1.418446, 47.777423], [1.421562, 1.419955, 7.531754], [1.456923, 1.367224, 15.260787], [4.263062, 1.421545, 8.001954], [4.291809, 1.434092, 15.765972], [1.565337, 4.369181, 47.798822], [1.419938, 4.261455, 7.531754], [1.382729, 4.21163, 15.308679], [4.261438, 4.263045, 8.001954], [4.235037, 4.271484, 15.785102], [0.364851, 0.01518, 1.923615], [0.350243, -0.000229, 9.708567], [0.350015, 0.045327, 17.463289], [2.441043, 2.80179, 1.986837], [2.491257, 2.841271, 9.708567], [2.472744, 2.772071, 17.467656], [1.529889, 1.32719, 4.145432], [1.421562, 1.419955, 11.88538], [1.326607, 1.4918, 19.710269], [4.383439, 1.520754, 3.639286], [4.263062, 1.421545, 11.415181], [4.13515, 1.276665, 19.268809], [1.354754, 4.191196, 4.124488], [1.419938, 4.261455, 11.88538], [1.563378, 4.388349, 19.605688], [4.19816, 4.358763, 3.625457], [4.261438, 4.263045, 11.415181], [4.343726, 4.166997, 19.107448], [5.328406, 0.013196, 5.820365], [5.332757, 0.000229, 13.591994], [3.183285, 2.858609, 5.826114], [3.191743, 2.841729, 13.591994], [3.183294, 2.883738, 21.325555], [0.025552, -0.036937, -0.003824], [5.683, 0.0, 7.766854], [5.673679, -0.157374, 15.529884], [2.8415, 2.8415, 7.766854], [2.83932, 2.67598, 15.531485], [5.85821, -0.002461, 3.918745], [5.683, -0.0, 11.650281], [5.683663, 0.126726, 19.411918], [3.015508, 2.857229, 3.846842], [2.8415, 2.8415, 11.650281], [2.864764, 2.986006, 19.410799], [2.910499, -0.00559, 1.939539], [2.863523, 0.000282, 9.708567], [2.841113, -0.026072, 17.424217], [5.722523, 2.805885, 1.9172], [5.660977, 2.841782, 9.708567], [5.684022, 2.812375, 17.463448], [2.873447, 0.001485, 5.856509], [2.819477, -0.000282, 13.591994], [0.058386, 2.825232, 5.825211], [0.022023, 2.841218, 13.591994], [-0.021872, 2.955125, 21.506238], [1.164683, 1.698266, 23.064773], [1.116408, 1.726024, 31.404496], [1.119528, 1.714469, 39.676349], [3.956816, 1.135097, 23.588201], [3.927412, 1.081457, 31.839798], [3.930707, 1.065926, 40.102972], [4.09605, 1.069357, 0.064909], [1.764017, 4.618907, 23.329286], [1.762622, 4.590793, 31.508082], [1.769183, 4.581121, 39.756829], [4.487187, 4.054367, 23.834628], [4.573626, 3.946226, 31.943384], [4.588559, 3.923975, 40.184594], [4.558854, 3.98971, 0.123859], [0.317775, 0.135751, 25.49055], [0.308526, 0.078207, 33.744218], [0.307062, 0.000459, 42.01073], [2.546511, 2.784995, 25.57102], [2.55124, 2.831992, 33.802126], [2.5575, 2.833549, 42.055001], [1.417244, 1.530593, 27.838161], [1.407175, 1.52579, 36.053673], [1.442185, 1.456084, 44.288545], [4.119144, 1.36265, 27.391273], [4.105737, 1.344493, 35.629061], [4.1271, 1.322629, 43.874242], [1.593661, 4.333538, 27.705116], [1.587111, 4.323457, 35.970892], [1.552663, 4.253582, 44.262412], [4.293474, 4.151149, 27.279915], [4.285673, 4.14216, 35.54628], [4.270121, 4.131491, 43.826391], [5.377547, 5.476998, 21.308243], [5.384189, 5.584154, 29.602506], [5.384322, 5.589743, 37.855735], [5.389473, 5.533923, 46.15025], [3.143758, 2.857912, 29.551168], [3.141608, 2.835958, 37.797827], [3.15249, 2.782531, 46.030129], [5.692004, 0.010135, 23.421686], [5.686517, -0.005375, 31.67394], [5.690108, -0.016101, 39.931313], [2.82413, 2.860758, 23.475465], [2.845017, 2.836125, 31.67394], [2.850173, 2.826931, 39.929956], [2.859361, 2.813086, -0.029426], [5.696719, 0.004248, 27.542542], [5.687924, -0.007525, 35.799977], [5.691581, -0.02064, 44.066443], [2.832019, 2.832462, 27.554966], [2.846424, 2.833975, 35.799977], [2.861311, 2.805186, 44.066728], [2.875786, 5.598772, 25.548051], [2.856734, 5.582308, 33.806564], [2.857199, 5.572682, 42.069312], [-0.037471, 2.801157, 25.569962], [0.028656, 2.771132, 33.800896], [0.039746, 2.786837, 42.05368], [2.823871, 0.1696, 21.422206], [2.839912, 0.083329, 29.544025], [2.836115, 0.085642, 37.793389], [2.841519, 0.042495, 46.039875], [5.654212, 2.909995, 29.553709], [5.664192, 2.896818, 37.799057], [5.714471, 2.913867, 46.064671]]}}, "run_times": ["r²SCAN relaxation of a strained layer in the DFT code, 4 runs (20 atoms): 31 to 121 s each on 16 vCPUs (AMD EPYC, Intel Xeon).", "r²SCAN bands and permittivity of a strained layer in the DFT code, 2 runs (20 atoms): 78 to 229 s each on 16 vCPUs (AMD EPYC, Intel Xeon).", "r²SCAN, HSE06, dielectric-dependent hybrid and spin–orbit levels of a strained layer in the DFT code, 2 runs (20 atoms): 111 to 237 s each on 16 vCPUs (AMD EPYC, Intel Xeon).", "r²SCAN relaxation of the superlattice (120 atoms): 261 s on 16 vCPUs (AMD EPYC)."]}